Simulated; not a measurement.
{"formula": "Cd0.896Zn0.104S", "space_group": "P6_3mc", "property": "random alloy", "of": {"alloy": "Cd1-xZnxS", "x": 0.104}, "method": {"name": "r²SCAN+rVV10 on a special quasirandom cell of 96 atoms, at 0 K and without the entropy of mixing; the gap is HSE06's without spin–orbit coupling, self-consistent on one k-point, plus what a dense mesh adds in the end members, and with degenerate band edges averaged", "program": "The DFT code, and icet 4.0 for the arrangement", "known_error": "In our tests on 14 alloys of tetrahedral semiconductors, the gap (with spin–orbit coupling, where that was calculated) was on average 0.2 eV narrower than the measured one (mostly at low temperature); outside the nitrides the bowing was on average 0.1 eV off, and usually too small; and six alloys' interaction parameters lay on average 0.03 eV from those fitted to phase diagrams, usually above."}, "notes": ["The distances are means over each shared site's 4 nearest atoms.", "The formation energy is relative to hcp Cd, hcp Zn and orthorhombic S₈.", "Our list of phases has no other structure of this formula, so none was compared."], "structure": {"cell": {"a": 4.105, "c": 6.682}, "sites": [[{"Cd": 0.896, "Zn": 0.104}, "2b", "1/3", "2/3", 0], ["S", "2b", "1/3", "2/3", 0.3764]], "relaxed_in": "r²SCAN+rVV10", "starting_structure": "one between the relaxed CdS and ZnS, both begun in the structure of CdS, which is a measured one from the Crystallography Open Database"}, "values": {"band_gap_eV": 2.31, "band_gap_with_spin_orbit_eV": 2.3, "gap_type": "direct", "valence_top_at": "Γ", "conduction_bottom_at": "Γ", "bowing_at_this_x_eV": 0.61, "end_members_gaps_in_this_structure_eV": {"CdS": 2.23, "ZnS": 3.5}, "mixing_energy_meV_per_atom": 5.0, "interaction_parameter_eV_per_shared_site": 0.107, "formation_energy_eV_per_atom": -0.8, "density_g_per_cm3": 4.75, "volume_Å3_per_atom": 24.37, "volume_above_vegards_law_percent": -0.1, "mean_nearest_neighbour_distances_Å": {"Cd–S": 2.53, "Zn–S": 2.35}}, "ground_state": {"method": "r²SCAN+rVV10", "program": "dft", "energy_above_hull_meV_per_atom": 5}, "notes_on_the_results": {"notes": ["The structure is the supercell's average, in CdS's symmetry, and the atoms lie up to 0.23 Å from its sites. A learned potential took the relaxation's first steps, and DFT finished it."]}, "run_times": {"this_property": ["r²SCAN+rVV10 single point, 6 runs (4 atoms): from 3 s (600 k-points) to 17 s (144 k-points, spin-polarised) on 4 vCPUs, summing to 53 s.", "r²SCAN+rVV10 relaxation, 2 runs (4 atoms, 144 k-points, 4 steps): 8 to 16 s each on 4 vCPUs.", "r²SCAN+rVV10 relaxation (96 atoms, 2×2×2 k-mesh, 4 steps): 14 min on 16 vCPUs (AMD EPYC).", "r²SCAN+rVV10 single point with band energies, 6 runs (4 atoms): from 3 s (144 k-points, bands at 3 k-points) to 14 s (24 k-points, bands at 1 k-point) on 4 vCPUs, summing to 49 s.", "r²SCAN+rVV10 single point with band energies (96 atoms, 1 k-point, bands at 1 k-point): 92 s on 16 vCPUs (AMD EPYC).", "The learned potential PET-MAD, first guess at the structure, which DFT may not use (4 atoms): 13 s on 4 vCPUs (AMD EPYC).", "The learned potential PET-MAD, relaxations of the shaken end members, with the choice of their supercell (96 atoms): 50 s on 4 vCPUs (AMD EPYC).", "HSE06 single point with band energies, 4 runs (4 atoms, bands at 1 k-point): from 7 s (144 k-points) to 45 s (24 k-points) on 16 vCPUs (AMD EPYC), summing to 92 s.", "icet and the learned potential PET-MAD, search for a special quasirandom structure, and its relaxation to start DFT from (96 atoms): 66 s on 4 vCPUs (AMD EPYC).", "r²SCAN+rVV10+SOC single point with band energies, 2 runs (4 atoms, 24 k-points, bands at 1 k-point): 23 to 29 s each on 4 vCPUs (Intel Xeon).", "HSE06 single point with unfolded bands (96 atoms, 1 k-point, bands at 1 k-point): 8.3 min on 32 vCPUs (AMD EPYC).", "Together these used 9.4 vCPU-hours.", "Its runs, timed or not, include those on its pure end members."]}}